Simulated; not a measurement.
{"formula": "Ca2CuZn3Ge4", "space_group": "P-4m2", "property": "optical response and colour of a metal", "method": {"name": "r²SCAN", "program": "dft", "known_error": "In our tests on 21 metals, its reflectance near 633 nm missed the measured one by 4 percentage points in the median, but by 19 to 28 in copper, TiN and AuAl₂, and in an earlier test by 38 in VN."}, "notes": ["The spectrum is that of independent particles, without local fields or spin–orbit coupling. The free electrons' damping isn't calculated, but taken as 0.1 eV. The transitions between bands are smeared by 0.1 eV, and their lifetimes, which would smooth peaks and dips, are left out.", "A reflectance is a flat surface's at normal incidence, and the colour is that of its mirror reflection in daylight. They and ε are means over polarisations. The film is free-standing and has that mean ε, and the sunlight is AM1.5G. The sphere is far smaller than the wavelength, and a value for a range is a mean over photon energy. The dip is the lowest clear local minimum from 390 to 750 nm, and its place is only rough.", "The lowest plasmon is taken as the first energy at which ε₁ rises through zero with an ε₂ under 2, or under 5 if that zero is sharp. The strongest peak of energy loss can lie far higher. Over 8 eV ε₁ often grazes zero, so the plasmon can be many eV wide, and another zero could have counted. Its energy hasn't been tested against measurement."], "values": {"unscreened_plasma_energy_of_free_electrons_eV": 4.64, "least_unscreened_plasma_energy_over_polarisations_eV": 2.54, "polarisation_of_plasmon_and_onset": "across c", "lowest_plasmon_eV": 14.36, "interband_onset_eV": null, "reflectance_percent": {"450 nm": 51, "550 nm": 45, "633 nm": 51, "650 nm": 52}, "permittivity_at_633_nm": {"ε1": 5.0, "ε2": 18}, "dip_in_reflectance": {"wavelength_nm": 530, "reflectance_percent": 44}, "interband_ε2": {"0.5 eV": 67, "0.75 eV": 28, "1 eV": 19, "1.25 eV": 14, "1.5 eV": 10, "2 eV": 18, "3 eV": 21, "5 eV": 7.7}, "colour_CIELAB": {"L*": 74, "a*": 6, "b*": -4, "C*": 8}, "sunlight_absorbed_by_an_opaque_piece_percent": 41, "daylight_through_a_10_nm_film_percent": 26, "width_of_hyperbolic_range_eV": 0.63, "absorption_of_a_small_sphere_in_water_um2_per_um3": {"400 to 700 nm": 14, "700 to 1350 nm": 4.8}, "mean_interband_ε2_from_800_to_2500_nm": 23}, "structure": {"cell": {"a": 4.182, "c": 10.659}, "sites": [["Ca", "2g", 0, 0.5, 0.2393], ["Cu", "1a", 0, 0, 0], ["Zn", "1b", 0.5, 0.5, 0], ["Zn", "2g", 0, 0.5, 0.641], ["Ge", "1c", 0.5, 0.5, 0.5], ["Ge", "1d", 0, 0, 0.5], ["Ge", "2g", 0, 0.5, 0.8685]], "relaxed_in": "r²SCAN", "starting_structure": "a calculated one from the Alexandria database"}, "ground_state": {"method": "r²SCAN", "program": "dft", "energy_above_hull_meV_per_atom": 38, "magnetic_order": "none"}, "notes_on_the_results": {"notes": ["The free electrons' plasma energy is 4.64 eV (5.4 across c and 2.5 along c). The plasmon is given for light polarised across c, where the crystal conducts best. That polarisation's ε₁ first rises through zero at 2.14 eV, but with an ε₂ of 10 that is too damped to count as a plasmon. The lowest zero that is sharp, or has little loss, is the plasmon at 14.36 eV.", "Up to 8 eV, the mean ε₂ of the transitions between bands has a local peak of 22 at 2.9 eV. For light polarised across c, the ε₂ of the transitions between bands is already over 1 at 0.3 eV, the lowest energy that is looked at, so no onset is given. A clear window, in which it stays under 1 just above the plasmon, is looked for only where the plasmon lies under 5 eV.", "At 633 nm, by axis, ε is −2.0 + 10i across c and 19 + 33i along c. Depending on the polarisation, it reflects 47% across c and 57% along c, a contrast of 10 points.", "Between 0.5 and 5 eV, a small sphere of it in water absorbs with its most prominent peak at 2.16 eV, where its cross-section for each volume is 15 μm² per μm³ and ε is 0.30 + 10i for the polarisation that absorbs most. By 5 eV that cross-section has risen further, to 69. The sphere's plasmon needs ε₁ near −3.5 and a small ε₂.", "From 0.91 eV to 1.54 eV the crystal is hyperbolic: ε₁ is negative for one polarisation and positive for another, and in both larger in size than ε₂. The loss matters least at 1.32 eV, where ε is −21 + 16i across c and 21 + 5.5i along c. Its lower end is set by the positive ε₁, and just beyond it ε is 8.4 + 8.8i along c. Its upper end is set by the negative ε₁, and just beyond it ε is −12 + 12i across c."]}, "run_times": {"this_property": ["r²SCAN single point with independent-particle optics (10 atoms, 324 k-points, 162-point k-mesh for the optics, 131 bands, k·p interpolation between the k-points): 2.0 min on 4 vCPUs (AMD EPYC)."]}}